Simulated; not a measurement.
{"formula": "MgSiO3", "space_group": "Pbca", "property": "point defect", "of": {"defect": "Si on Mg's site", "site": ["Mg", "8c", 0.1359, 0.1241, 0.1543]}, "method": {"name": "r²SCAN supercell at one k-point, searched from several starting structures in PBEsol, relaxed in VASP, given its energies by single points in our DFT code, corrected for its size, and set against HSE06's band edges", "program": "VASP 6.6.1 for the supercells' structures, with our DFT code for their energies, our DFT code for the band edges and the permittivity, and pydefect 0.10.1 for the correction", "known_error": "This sort of defect wasn't checked systematically, but donors' levels deeper than 0.1 eV were 0.4 eV from measured ones on average, and anion vacancies' 0.6 eV; formation energies were 0.5 eV off for Schottky and Frenkel pairs, nearly all in halides, and a like calculation of neutral oxygen vacancies was 0.8 eV off. All those tests but the oxygen vacancies' had VASP's energies for the supercells, and not our DFT code's. The cells weren't relaxed again in our DFT code, which would usually change the energies only slightly. A capture's relaxation and emission peak are more sensitive to that."}, "notes": ["The remaining notes are on the crystal's structure and ground state.", "The gap in r²SCAN is typically 20 to 30% too narrow, by our tests."], "caution": "Some of these results are doubtful; see the notes after them.", "structure": {"cell": {"a": 5.174, "b": 18.238, "c": 8.811}, "sites": [["Mg", "8c", 0.1359, 0.1241, 0.1543], ["Mg", "8c", 0.143, 0.1232, 0.5128], ["Si", "8c", 0.0497, 0.7284, 0.6582], ["Si", "8c", 0.2004, 0.0265, 0.8373], ["O", "8c", 0.0327, 0.6833, 0.1596], ["O", "8c", 0.0412, 0.6889, 0.4973], ["O", "8c", 0.1062, 0.5525, 0.6939], ["O", "8c", 0.1674, 0.1969, 0.7213], ["O", "8c", 0.1882, 0.5674, 0.9827], ["O", "8c", 0.1987, 0.5623, 0.3402]], "relaxed_in": "r²SCAN", "starting_structure": "a measured one from the Crystallography Open Database"}, "values": {"host_band_gap_eV": 6.76, "stable_charges": [2, 0], "further_charges_may_be_stable": true, "transition_levels": [{"charges": "+2/0", "above_valence_band_eV": 4.94, "below_conduction_band_eV": 1.83}], "formation_energy_with_fermi_level_at_valence_band_top_eV": {"+2": -5.77, "+1": -0.68, "0": 4.1}, "formation_energy_with_fermi_level_in_mid_gap_eV": 0.99, "growth_for_these_energies": {"favours_the_defect": "most", "chemical_potentials_from_elements_at_0_K_eV": {"Si": 0.0, "Mg": -1.75}, "in_equilibrium_with": ["elemental Si", "solid SiO₂ from the Materials Project"]}, "opposite_growth": {"chemical_potentials_from_elements_at_0_K_eV": {"Si": -6.93, "Mg": -5.11}, "in_equilibrium_with": ["O₂ gas at 1000 K and 1 bar", "solid Mg₂SiO₄ from the Materials Project"], "adds_to_formation_energy_eV": 3.56}, "capture_of_a_carrier": {"charge_before": 0, "captures": "hole", "zero_phonon_line_eV": 4.78, "relaxation_energy_eV": 1.69, "mean_phonon_energy_meV": 77, "huang_rhys_factor": 21.8, "classical_barrier_to_nonradiative_capture_eV": 1.41, "emission_peak_if_radiative_eV": 3.09, "emission_width_at_300_K_eV": 0.9}}, "ground_state": {"method": "r²SCAN", "program": "our DFT code", "energy_above_hull_meV_per_atom": 0, "magnetic_order": "none"}, "notes_on_the_results": {"notes": ["Charges from +2 to 0 were calculated, in a supercell of 160 atoms whose images lie 10.2 Å apart. There, at one mean-value k-point, away from Γ, VASP relaxed ten defect structures with PBEsol, and then, with r²SCAN, the best at each charge that the defect held. A relaxation stops, often at its first step in the second functional, once it is predicted to gain under 4 meV more in the first or 8 meV in the second, and that gain is counted. One that runs out of steps may have up to 50 meV left. The size correction (after Kumagai and Oba) uses a static permittivity of 6.5 to 7.3 by axis. Of two sites it is on the one that is lowest at a charge of +2, by 0.97 eV in PBEsol. Its other charges were started only there, and on another site its levels may differ.", "Aligned by the mean electrostatic potential, HSE06's valence-band top lies 0.87 eV below r²SCAN's, and its conduction-band bottom 0.22 eV above r²SCAN's, whose gap is 5.67 eV with the supercell's settings. Unless it is said below, a deep level stays put while those edges move, so its depth changes by that edge's shift.", "The formation energies and levels are from single points in our DFT code with r²SCAN, at the same k-point, on the structures that VASP relaxed: the perfect cell's and the defect's at charges of +2, +1 and 0. The elements' energies are our DFT code's too, as the chemical potentials are. The structures, the spins, the orbitals that decide which states count and the relaxation that follows a capture are VASP's. So are r²SCAN's own gap and band edges above, and the energy by which the perfect crystal traps a carrier, which therefore compares only roughly with the energies here.", "The level (+2/0) takes more than one electron at once (negative U), and there the charge +1 lies 0.15 eV higher.", "At a charge of +2, it has 6 O at 1.79 to 1.92 Å, where Mg had 6 O at 2.01 to 2.16 Å. At a charge of 0, it has 3 O at 1.80 to 1.87 Å, where Mg had 6 O at 2.01 to 2.16 Å (of which 3 O are now 2.55 to 2.82 Å away), and lies 0.4 Å off the site.", "At a charge of 0 the defect can capture a hole from the valence-band top, which frees 4.78 eV. The atoms then move, by 2.8 amu^½ Å in mass-weighted distance, and give 1.69 eV to phonons, so the emission peaks at 3.09 eV. Of that relaxation, 0.29 eV is the correction for the cell's size, mostly for the ions' polarisation beyond it. The motion and its forces are only those within the cell. By the forces that set off that motion, the phonons' mean energy is 77 meV, and so the Huang–Rhys factor is 22. That makes the band 0.85 eV wide at half its height in the cold, and 0.90 eV at 300 K. The two states' parabolas cross 1.4 eV up, which is the classical barrier to capture without light. Any error in HSE06's gap passes into these energies. This capture is at the level (+1/0), 4.78 eV above the valence-band top and 1.98 eV below the conduction-band bottom. That isn't among the levels above, since the state at a charge of +1 misses being stable by 0.15 eV where it comes nearest. In that state, with one unpaired electron and 53% of the atoms' spin on one Si, it has 4 O at 1.70 to 2.17 Å, where Mg had 6 O at 2.01 to 2.16 Å (of which 2 O are now 2.42 to 2.70 Å away), and lies 0.4 Å off the site. Stiff modes rule the phonons' mean energy, so the Huang–Rhys factor is a lower bound. The hole is taken from its band's edge, though by this method it first traps itself in this crystal, by 1.08 eV, which would lower the zero-phonon line by as much. In our tests in GaN, this method's emission peaks were 0.15 to 0.9 eV too low.", "No run was made at a negative charge, since the search stops where PBEsol shows no level of the defect's own for more electrons, so such a state isn't ruled out.", "O₂ is taken as no richer than at 1000 K and 1 bar, and all else is at 0 K. With the Fermi level less than 2.89 eV above the valence-band top its energy is below zero, so it would form until it had pushed the Fermi level back.", "Only the nearest neighbours are listed, so longer bonds may be left out. HSE06 often makes so wide a gap too narrow, by a few tenths of an eV or, in the widest, by over 2 eV, so levels may lie further from one edge or both than is given, and one just inside the true gap may be missed. The edges' error also passes into the formation energies of charged states, and of those with a shallow or localised carrier.", "Another form of this crystal is 1 meV per atom lower, so this one may be unstable to a distortion that this supercell can't hold."]}, "run_times": {"this_property": ["Our DFT code, r²SCAN single point (80 atoms, 12 k-points): 13 s on 16 vCPUs (AMD EPYC).", "Our DFT code, r²SCAN single point, 4 runs (160 atoms, 1 k-point): from 86 s to 5.9 min (spin-polarised, charged cell) on 4 vCPUs (Intel Xeon), summing to 13 min.", "Our DFT code, HSE06 single point (80 atoms, 8 k-points): 2.8 min on 32 vCPUs (AMD EPYC).", "Our DFT code, r²SCAN single point with band energies (80 atoms, 24 k-points, bands at 4 k-points): 19 s on 16 vCPUs (AMD EPYC).", "Our DFT code, r²SCAN DFPT Γ-point phonons, permittivity and Born charges with their ground state (80 atoms, 12 k-points, further k-points of its own for the field's response): 6.1 min on 16 vCPUs (AMD EPYC).", "pydefect, finite-size charge corrections, 9 runs: 2 to 4 s each on 4 vCPUs, summing to 25 s.", "Its runs, timed or not, include those on the perfect crystal, and any on an element, but not those behind its hull of competing phases."]}}